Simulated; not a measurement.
{"formula": "AgCuCdGeSe4", "space_group": "I-4", "property": "lattice thermal conductivity", "of": {"temperature_K": 300}, "method": {"name": "the phonons' Boltzmann equation with three-phonon, four-phonon and isotope scattering, and wave-like tunnelling between branches, on forces from r²SCAN+rVV10", "program": "The DFT code, phono3py 4.13 and FourPhonon 1.3, with our own scripts for the force constants", "known_error": "In our test of r²SCAN near 300 K on 7 crystals with such strongly damped phonons, it was typically a factor of 1.4 from the measured value, and mostly too low."}, "notes": ["Ag and Cu are ordered here on sites with like surroundings, over which a real sample may mix them at random. The conductivity is the ordered model's. Scattering by disorder is left out, so the disordered alloy's may be several times lower, above all where it mixes unlike masses.", "The conductivity is a mean over directions, for the perfect lattice as it is at 0 K, whether or not that survives to this temperature.", "The force constants were fitted to the forces in 178 randomly displaced supercells, without the long-range forces of Born charges, for which the crystal's gap in r²SCAN+rVV10 is too narrow.", "The strongest bonds set the cubic forces' share, which says little of a loosely held atom.", "The carriers' medians are weighted by the heat that each mode carries, and that of the free path needn't be the product of the other two. These medians follow whichever modes still carry the heat, so more scattering can raise them.", "Branches are counted from the lowest at each wavevector.", "The phonons' mesh has 1,210 wavevectors, and a listed mode's share of the heat is that of all its equivalent wavevectors together. The modes nearest Γ also stand for the longer waves that the mesh misses, so their shares, and those of the lowest frequencies, depend on the mesh. The four-phonon rates are sampled at random, so the lifetime and share of a mode that is scattered mostly that way can be far off.", "Tunnelling between branches is in the conductivity, and is left out of the shares of the heat and of the medians.", "The grains' walls are taken to scatter every phonon. The values by axis within one grain have the bulk crystal's tunnelling.", "Wavevectors q are in the reciprocal axes of the conventional cell.", "The remaining notes are on the crystal's structure and ground state.", "r²SCAN+rVV10 puts Cu's and Ag's filled d levels too high, so such a compound's gap is typically 0.6 to 1.1 eV too narrow, and can close."], "caution": "Some of these results are doubtful; see the notes after them.", "structure": {"cell": {"a": 5.863, "c": 11.303}, "sites": [["Ag", "2a", 0, 0, 0], ["Cu", "2b", 0, 0, 0.5], ["Cd", "2c", 0, 0.5, 0.25], ["Ge", "2d", 0, 0.5, 0.75], ["Se", "8g", 0.2134, 0.2544, 0.6222]], "relaxed_in": "r²SCAN+rVV10", "starting_structure": "a calculated one from the Open Quantum Materials Database"}, "values": {"conductivity_W_per_m_K": 1.1, "conductivity_by_axis_W_per_m_K": {"a": 1.1, "b": 1.1, "c": 0.92}, "isotopically_pure_conductivity_W_per_m_K": 1.1, "conductivity_in_100_nm_grains_W_per_m_K": 0.79, "conductivity_by_axis_within_one_100_nm_grain_W_per_m_K": {"a": 0.88, "b": 0.88, "c": 0.62}, "frequency_below_which_heat_is_carried_in_100_nm_grains_cm-1": {"50%": 38, "90%": 99}, "percent_of_heat_by_the_lowest_three_branches_in_100_nm_grains": 49, "lattice_thermal_diffusivity_mm2_per_s": 0.65, "isochoric_heat_capacity_MJ_per_m3_K": 1.63, "heat_carriers": {"median_free_path_nm": 19, "median_speed_km_per_s": 1.7, "median_lifetime_ps": 11, "percent_of_heat_capacity_that_carries_half_the_heat": 0.69}, "frequency_below_which_heat_is_carried_cm-1": {"50%": 25, "90%": 92}, "percent_of_heat_by_frequency_cm-1": {"0 to 20": 38, "20 to 40": 26, "40 to 60": 17, "60 to 80": 3, "80 to 100": 9, "100 to 120": 4, "over 120": 3}, "percent_of_heat_by_branch": {"1": 26, "2": 23, "3": 14, "4": 5, "5": 7, "6": 9, "7 to 24": 18}, "modes_that_carry_the_most_heat": [{"branch": 3, "at": "q = (1/11, 0, 0)", "equivalent_wavevectors": 4, "frequency_cm-1": 19, "speed_km_per_s": 3.6, "lifetime_ps": 30, "percent_of_heat": 5.2}, {"branch": 3, "at": "q = (0, 0, 1/5)", "equivalent_wavevectors": 2, "frequency_cm-1": 20, "speed_km_per_s": 3.4, "lifetime_ps": 49, "percent_of_heat": 4.3}, {"branch": 2, "at": "q = (1/11, 0, 0)", "equivalent_wavevectors": 4, "frequency_cm-1": 11, "speed_km_per_s": 2.0, "lifetime_ps": 77, "percent_of_heat": 3.9}, {"branch": 1, "at": "q = (1/11, 0, 1/5)", "equivalent_wavevectors": 8, "frequency_cm-1": 10, "speed_km_per_s": 1.3, "lifetime_ps": 92, "percent_of_heat": 3.8}, {"branch": 2, "at": "q = (1/11, 0, 1/5)", "equivalent_wavevectors": 8, "frequency_cm-1": 16, "speed_km_per_s": 1.9, "lifetime_ps": 42, "percent_of_heat": 3.5}, {"branch": 1, "at": "q = (1/11, 0, 0)", "equivalent_wavevectors": 4, "frequency_cm-1": 10, "speed_km_per_s": 2.0, "lifetime_ps": 68, "percent_of_heat": 3.4}, {"branch": 2, "at": "q = (1/11, 1/11, 1/5)", "equivalent_wavevectors": 8, "frequency_cm-1": 15, "speed_km_per_s": 1.5, "lifetime_ps": 42, "percent_of_heat": 2.1}, {"branch": 1, "at": "q = (1/11, 1/11, 1/5)", "equivalent_wavevectors": 8, "frequency_cm-1": 14, "speed_km_per_s": 1.4, "lifetime_ps": 44, "percent_of_heat": 1.9}], "heat_capacity_weighted_anharmonic_linewidth_percent_of_frequency": 4.8, "cubic_forces_at_classical_thermal_displacements_percent_of_harmonic": 23, "four_phonon_percent_of_heat_carrying_phonons_scattering": 30, "tunnelling_percent_of_conductivity": 11}, "ground_state": {"method": "r²SCAN+rVV10", "program": "dft", "energy_above_hull_meV_per_atom": 13, "magnetic_order": "none"}, "notes_on_the_results": {"notes": ["The conductivity would be 48% higher without four-phonon scattering, and 1% lower in the relaxation-time approximation.", "Our own correction for the longest sound waves, which phono3py's mesh samples poorly, gives 13% of the conductivity.", "Tunnelling isn't calculated again for the mean values without four-phonon scattering, with one isotope of each element and in grains, but is held at 0.12 W/(m K).", "By the fitted force constants, the lowest optical mode at Γ is 30 cm⁻¹, moving the atoms mostly perpendicular to c, with 32% of its kinetic energy on Se, 30% on Cd and 29% on Ag; and the lowest mode of the waves that double the cell, at q = (1/2, 1/2, 0), is 27 cm⁻¹, moving the atoms mostly perpendicular to c, with 48% of its kinetic energy on Ag, 37% on Se and 14% on Cu. Under 40 cm⁻¹ the fit can be off by tens of cm⁻¹, and can hide a weak instability.", "At 300 K its phonons are strongly damped. Heat then also shifts their frequencies, which is left out, and can change the value by a third or more.", "A separate calculation of its harmonic spectrum, by frozen waves, found no imaginary mode at its own wavevectors."]}, "run_times": {"this_property": ["Drawing of randomly displaced supercells: 1 s on 4 vCPUs (AMD EPYC).", "r²SCAN+rVV10 single point, 182 runs: from 16 s (24 atoms, 32 k-points) to 76 s (40 atoms, 60 k-points) on 16 vCPUs (AMD EPYC), summing to 1.8 h.", "phono3py and FourPhonon, phonon Boltzmann transport with three-phonon scattering and randomly sampled four-phonon processes, after a fit of force constants to given forces (8 atoms, 1,210 three-phonon q-points): 2.5 min on 16 vCPUs (AMD EPYC).", "Together these used 29 vCPU-hours."]}}